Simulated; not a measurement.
{"formula": "Li3LaAs2", "space_group": "P-3m1", "property": "electronic permittivity and Born charges", "method": {"name": "HSE06 perturbation theory, with the ions held, on the structure from r²SCAN", "program": "dft", "known_error": "In our tests of HSE06 on 19 crystals without moments, the electronic permittivity was typically 2% from the measured one, and at worst 35% too low."}, "notes": ["The indices and the reflectance, at normal incidence, hold well below the gap and above the vibrations, and the polarisability is by Clausius and Mossotti's relation. A single permittivity is a mean over directions, and the single index and the reflectance follow from the mean electronic permittivity. The principal indices are listed lowest first, and the birefringence is their spread.", "Tensors have x along a and y in the plane of a and b, and a Born tensor is that of the atom at its site's listed position, with a row for each direction of the field. An element's sites are numbered in the structure's order.", "The structure's stability wasn't tested in HSE06."], "caution": "Some of these results are doubtful; see the notes after them.", "structure": {"cell": {"a": 4.348, "c": 7.061}, "sites": [["Li", "1a", 0, 0, 0], ["Li", "2d", "1/3", "2/3", 0.1385], ["La", "1b", 0, 0, 0.5], ["As", "2d", "1/3", "2/3", 0.7608]], "relaxed_in": "r²SCAN", "starting_structure": "a calculated one from the Materials Project"}, "values": {"electronic_permittivity": 10.6, "refractive_index": 3.25, "principal_refractive_indices": [3.252, 3.252, 3.258], "birefringence": 0.007, "reflectance_below_the_gap": 0.281, "electronic_polarisability_Å3_per_formula_unit": 21.0, "electronic_permittivity_tensor": [[10.6, 0, 0], [0, 10.6, 0], [0, 0, 10.6]], "born_charges_e": [{"site": "Li1", "mean": 1.49, "tensor": [[1.41, 0, 0], [0, 1.41, 0], [0, 0, 1.64]]}, {"site": "Li2", "mean": 0.8, "tensor": [[0.68, 0, 0], [0, 0.68, 0], [0, 0, 1.05]]}, {"site": "La", "mean": 3.99, "tensor": [[4.33, 0, 0], [0, 4.33, 0], [0, 0, 3.32]]}, {"site": "As", "mean": -3.54, "tensor": [[-3.55, 0, 0], [0, -3.55, 0], [0, 0, -3.53]]}]}, "ground_state": {"method": "r²SCAN", "program": "dft", "energy_above_hull_meV_per_atom": 0, "magnetic_order": "none"}, "notes_on_the_results": {"notes": ["Where the gap without exact exchange is narrow or closed, as it is here, HSE06's electronic permittivity can be far off.", "The remaining notes are on the crystal's structure and ground state.", "At its size, the gap in r²SCAN is typically 20 to 40% too narrow, by our tests, and can be under half the real one."]}, "run_times": {"this_property": ["HSE06 single point (6 atoms, 75 k-points): 9 s on 16 vCPUs (AMD EPYC).", "HSE06 DFPT permittivity and Born charges with their ground state (6 atoms, 75 k-points, 600-point k-mesh for the field's response in a reduced basis, 1,568-point k-mesh for the sum of the electric susceptibility, 18-point k-mesh for the exact exchange in that response): 6.4 min on 16 vCPUs (AMD EPYC).", "Together these used 1.8 vCPU-hours."]}}